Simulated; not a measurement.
{"title": "ClF₃ breaking the last Si–O back bond of (*O)SiF₃, on α-quartz SiO₂(0001) with 9.7 geminal silanols per nm² (after 1 HF)", "sort": "cleavage of the last back bond", "process": "chemical etching, by neutral molecules or atoms in a vacuum, with no ions, light or solvent", "equation": "(*O)SiF₃ + ClF₃(g) → *OClF₂ + SiF₄(g)", "notation": "A star marks an atom that is bound to the rest of the solid, a dot a dangling bond, and (g) one molecule or atom in the gas.", "surface": "α-quartz SiO₂(0001) with 9.7 geminal silanols per nm². On the reacting Si atom, F and F took the place of OH and OH. The surface had already been through (*O)₂SiF₂ + HF(g) → (*O)SiF₃ + *OH. Each earlier step gave the lowest such product that a search found, whatever its barrier.", "molecules": ["ClF₃, chlorine trifluoride"], "series": [{"series": "A molecule breaks one of a surface atom's bonds (the proton's relay: none; the surface: α-quartz SiO₂(0001) with 9.7 geminal silanols per nm²; the site: 1; the bond: to *O (a back bond); the atom's end groups: F₃; the atom's bonds to the solid: 1; the earlier steps: 1 × HF)", "what_changes": "the etchant", "here": "ClF₃"}, {"series": "A molecule breaks one of a surface atom's bonds (the etchant: ClF₃; the proton's relay: none; the atom's end groups: F₃; the atom's bonds to the solid: 1; the earlier steps: 1 × HF; the kind of bond: one to the solid)", "what_changes": "the surface and its site", "here": "α-quartz SiO₂(0001) with 9.7 geminal silanols per nm²; site 1; (*O)SiF₃; bond to *O (a back bond)"}, {"series": "A molecule breaks one of a surface atom's bonds (the etchant: ClF₃; the proton's relay: none; the surface: α-quartz SiO₂(0001) with 9.7 geminal silanols per nm²; the site: 1; the atom's end groups at first: F₂; the kind of bond: one to the solid; the earlier steps' gas: HF)", "what_changes": "the number of earlier steps on that atom", "here": "1, (*O)SiF₃, bond to *O (a back bond)"}], "method": {"slab": "The slab was cut from the bulk crystal, with five planes of Si. Its lowest layers are held at the bulk's places, and their cut bonds are capped with OH. Its top was annealed with the learned potential PET-MAD-S 1.6, and r²SCAN+rVV10 then chose among several forms. For this record DFT relaxed all but the 56 held atoms of the slab's 147 (Si₃₅H₂₇O₈₂F₃), in a periodic cell of 12.88 by 12.88 Å at 120° (1.44 nm²) that is 27.5 Å high. The cell's sides and the held atoms' places were set beforehand, with our DFT code, another plane-wave PAW code.", "dft": "Plane-wave PAW DFT in VASP 6.6.1, with a cutoff of 500 eV, the Γ point alone, Gaussian smearing of 0.01 eV and a dipole correction. Each gas is one molecule in a box, at the same cutoff. The PAW datasets are VASP's Cl_h, F_GW_new, H_GW, O_GW_new and Si, whose projectors are applied in real space on slabs. Structures were converged on r²SCAN+rVV10's own forces, to 0.03 eV/Å unless a doubt says otherwise, by our optimiser, in which a learned potential only chooses the next point. Each energy is then a single point from a fresh start, with its total moment held at a whole number. Where a closed shell on a slab had orbitals that polarise easily, or a narrow gap, a start with opposed moments was tried too, and a triplet if that won, if the gap was narrow or, in r²SCAN+rVV10, if one atom had filled and empty levels close together. A molecule with a small gap was tried at other total moments. Other methods began from r²SCAN+rVV10's moments, and on a slab kept an open shell's total. The lowest state is given, and that search can miss a lower one. The values in HSE06-D3(BJ), rev-vdW-DF2 and RPBE are such single points on r²SCAN+rVV10's structures, and not those methods' own minima or saddles. RPBE has no dispersion term, so can put a state that dispersion binds, as it does a large adsorbed molecule, far too high. Short launches in RPBE start each run, seed its spins, and print the charges of r²SCAN+rVV10's orbitals, which they then hold still. Their energies and forces, of which VASP can warn, aren't used. HSE06's exact exchange is on VASP's coarser grid (PRECFOCK = Fast), which by an estimate puts about 1% of such cases off by 0.02 to 0.05 eV, or over 10% of a small value.", "search": "Paths were searched with the potential PET-MAD (PET-MAD-S 1.6, learned from r²SCAN without spin), with D3(BJ) added. From 2 choices of reacting atoms it relaxed 156 poses with the bonds half made, tried to climb from 6 of them to saddles, and drove the bonds from 42 other starts, and found 2 paths, repeats included. 3 of the lowest paths were then tried in DFT. The record gives one that runs downhill from the gas if there is one, and otherwise the lowest, preferring those without side reactions. Each saddle has a negative curvature in DFT, and was followed down on both sides. A lower path, or another reaction altogether, may exist. Any barrier between the gas and the path's start wasn't searched for in DFT. Beside those counts, a second search from 25 new starts, with another learned potential, offered DFT two further paths. The path that is given came from it. Paths that begin after some other reaction were refused. That was so for 2 of the first search's tries, so another reaction may come first. The lowest product was also sought by a second search, from new starts.", "clusters": "A value “on a cluster” is the slab's in HSE06-D3(BJ), plus the named method's less HSE06-D3(BJ)'s on H7ClF6O2Si3, which is cut from each structure around the reacting atoms, with H on its 6 cut bonds. A gas is its own cluster. Those runs are PySCF's, all-electron and scalar-relativistic (X2C), with density fitting and no counterpoise correction. The functionals are in x2c-TZVPPall with added diffuse functions, and the VV10 and rVV10 terms are evaluated on densities that were converged without them. Whatever the cluster leaves out, such as most of a molecule's binding by dispersion, stays the hybrid's. As a test of the cut, the change from r²SCAN+rVV10 to HSE06-D3(BJ) in the barrier differs by 0.06 eV between cluster and slab, or 5% of that value. In six steps of deposition, ωB97M-V's values on a cluster lay a mean 0.07 eV (6%) from its values on the whole slab in our DFT code, mostly binding more, and 0.19 eV (25%) for one adsorption.", "zero_point_terms": "They are harmonic, from the vibrations of 10 atoms at and around the reacting bonds, with all the others held. DFT's are from central differences of 0.03 Å, which soften the turning of an X–H, so that a free H₂'s or HF's reads up to about 200i cm⁻¹. "}, "known_errors": ["Where 17 saddles from the same search were set against experiments, mostly for small molecules on silicon and metals, r²SCAN+rVV10's energy from the gas was off by 0.38 eV on average (70% of their mean size), and too low in 16. Against seven measured activation energies of eliminations from silanes, halodisilanes and germanes in the gas, r²SCAN+rVV10 with zero-point terms was off by 0.18 eV on average (8%), and missed our mark on the changes between like reactions (0.28 eV off, or about 100% of their mean size). On those molecules ωB97M-V (7%) and CCSD(T) (5%) met our marks. The highest step of one atom's removal didn't predict the measured activation energies of eight whole etches of Si and SiO₂, and missed our mark. Three of those, all by halogens or their atoms, had a stage for which no path to a stable product was found, and the other five were off by 0.8 eV on average (about 80%). These checks, and any counts of repeated searches, are from calculations in our DFT code, another code. The quickest 26 of 28 steps that were searched afresh in both codes had the same sort of outcome, though in one a search found only a part of the path. Their r²SCAN+rVV10 barriers and other energies differed by a mean 0.018 eV (under 2%), and by at most 0.05 eV but for two reaction energies (0.13 and 0.28 eV), whose searches probably found different products. The other 2 weren't compared.", "In a random 44 steps with a whole barrier, a harder search from another seed moved that by a mean 0.04 eV (3%), and lowered no highest saddle by over 0.05 eV, but in two it found only a barrier 0.3 or 0.5 eV (5 or 48%) higher. Of eight with a partial or stray path, it lowered one by 1.05 eV (75% of those barriers' mean). Of 11 with no barrier, it gave a saddle in one. ", "Energies are electronic ones, extrapolated to no smearing, with no zero-point, thermal or entropy terms and no spin–orbit coupling. They hold for this slab and coverage, and the slab's size wasn't varied for this case.", "A surface that earlier steps prepared may not be in its lowest form. "], "doubts": ["In this step both of the molecule's halves form new bonds. A step in which one atom is taken and the rest escapes as a radical wasn't searched, and may be easier.", "Some of these results are doubtful; see the notes after them."], "reacting_bonds": {"mechanism_searched": "The reacting Si atom gains F, and the O atom from which it parts gains ClF₂.", "site_and_mechanism": "directly", "bonds_to_form": ["Si85–F149", "O78–Cl148"], "bonds_to_break": ["F149–Cl148", "Si85–O78"]}, "outcome": "Three saddles were found on the path.", "values": [{"quantity": "barrier", "definition": "The energy of saddle 3 less that of the adsorbed complex. It's the path's largest rise from a minimum to a later saddle. The path itself starts 0.24 eV above the latter, and no barrier between those two was calculated.", "eV": {"r²SCAN+rVV10": 1.14, "HSE06-D3(BJ)": 1.44, "rev-vdW-DF2": 1.24, "RPBE": 2.13, "ωB97M-V on a cluster": 1.41}, "agreement": "The slab's 3 methods with dispersion span 0.30 eV, or 26% of r²SCAN+rVV10's value.", "zero_point_term_to_add_eV": {"r²SCAN+rVV10": 0.01}}, {"quantity": "saddle's energy from the gas", "definition": "The energy of saddle 3 less that of the reactants apart. It's negative where the saddle lies below the gas's level.", "eV": {"r²SCAN+rVV10": 0.63, "HSE06-D3(BJ)": 1.12, "rev-vdW-DF2": 0.76, "RPBE": 2.04, "ωB97M-V on a cluster": 1.1}, "agreement": "The slab's 3 methods with dispersion agree on the sign, and span 0.49 eV, or 78% of r²SCAN+rVV10's value. RPBE, without dispersion, has the same sign as r²SCAN+rVV10.", "zero_point_term_to_add_eV": {"r²SCAN+rVV10": 0.03}}, {"quantity": "reverse barrier", "definition": "The energy of saddle 3 less that of the path's end. It's the largest such rise on the way back from the path's end.", "eV": {"r²SCAN+rVV10": 0.77, "HSE06-D3(BJ)": 1.09, "rev-vdW-DF2": 0.89, "RPBE": 2.02, "ωB97M-V on a cluster": 1.09}, "agreement": "The slab's 3 methods with dispersion span 0.32 eV, or 42% of r²SCAN+rVV10's value.", "zero_point_term_to_add_eV": {"r²SCAN+rVV10": 0.02}}, {"quantity": "adsorption energy", "definition": "The energy of the adsorbed complex less that of the reactants apart. It's negative where the gas binds, before it reacts. Only places near the reacting sites were searched.", "eV": {"r²SCAN+rVV10": -0.51, "HSE06-D3(BJ)": -0.33, "rev-vdW-DF2": -0.48, "RPBE": -0.08, "ωB97M-V on a cluster": -0.31}, "agreement": "The slab's 3 methods with dispersion agree on the sign, and span 0.18 eV, or 35% of r²SCAN+rVV10's value. RPBE, without dispersion, has the same sign as r²SCAN+rVV10.", "zero_point_term_to_add_eV": {"r²SCAN+rVV10": 0.02}}, {"quantity": "reaction energy", "definition": "The energy of the products apart less that of the reactants apart. It's negative where the step releases energy. The surface after was relaxed from this path's end, and may not be in its lowest form.", "eV": {"r²SCAN+rVV10": 0.26, "HSE06-D3(BJ)": 0.35, "rev-vdW-DF2": 0.16, "RPBE": -0.05, "ωB97M-V on a cluster": 0.38}, "agreement": "The slab's 3 methods with dispersion agree on the sign, and span 0.19 eV, or 73% of r²SCAN+rVV10's value. RPBE, without dispersion, has the opposite sign to r²SCAN+rVV10.", "zero_point_term_to_add_eV": {"r²SCAN+rVV10": -0.01}}, {"quantity": "reaction energy to the lowest product found", "definition": "The same equation's energy, to the lowest product of a separate search over sites and conformers, which a learned potential proposed and DFT relaxed. No path to that product was calculated. This case's series take this value. Its route or site: directly. In it O78 is bonded to Cl148 and Si66; Cl148 is bonded to O78, F149 and F151.", "eV": {"r²SCAN+rVV10": -0.39, "HSE06-D3(BJ)": -0.28, "rev-vdW-DF2": -0.38, "RPBE": -0.38}, "agreement": "The slab's 3 methods with dispersion agree on the sign, and span 0.11 eV, or 28% of r²SCAN+rVV10's value. RPBE, without dispersion, has the same sign as r²SCAN+rVV10."}, {"quantity": "reaction energy before anything leaves", "definition": "The energy of the path's end less that of the reactants apart.", "eV": {"r²SCAN+rVV10": -0.13, "HSE06-D3(BJ)": 0.03, "rev-vdW-DF2": -0.13, "RPBE": 0.02, "ωB97M-V on a cluster": 0.02}, "agreement": "The slab's 3 methods with dispersion lie on both sides of zero, and span 0.16 eV, or 123% of r²SCAN+rVV10's value.", "zero_point_term_to_add_eV": {"r²SCAN+rVV10": 0.01}}, {"quantity": "desorption energy of what leaves", "definition": "The energy of the products apart less that of the path's end. It includes the surface's relaxation afterwards, and no barrier to it was searched for. In r²SCAN+rVV10 its surface after the step lies 0.65 eV above the lowest product found, so a better way to the gas may need up to that much less.", "eV": {"r²SCAN+rVV10": 0.39, "HSE06-D3(BJ)": 0.33, "rev-vdW-DF2": 0.29, "RPBE": -0.07, "ωB97M-V on a cluster": 0.37}, "agreement": "The slab's 3 methods with dispersion agree on the sign, and span 0.10 eV, or 26% of r²SCAN+rVV10's value. RPBE, without dispersion, has the opposite sign to r²SCAN+rVV10.", "zero_point_term_to_add_eV": {"r²SCAN+rVV10": -0.02}}], "rate_constants": {"about": "log₁₀ of rates in s⁻¹ over one saddle at one site, by harmonic transition-state theory. Each takes its method's energies, and r²SCAN+rVV10's quantum vibrations of the atoms that the zero-point terms cover, with those under 50 cm⁻¹ raised to that. The spread is that of the methods with dispersion. It isn't the whole error, since tunnelling, other paths, anharmonic motion and the other atoms' entropy are left out. None is given where a barrier is too low for the theory, or from a molecule that the method binds by under 3kT. They haven't been checked against measurements, and aren't rates of growth or etching.", "tables": [{"of": "From the gas over saddle 3. It's for a free site and an ideal gas at 1 Torr, and holds while adsorbed molecules mostly desorb again. None is given where they would mostly fill the site.", "rates": [{"celsius": 25, "log10_per_second": {"r²SCAN+rVV10": -12.1, "HSE06-D3(BJ)": -20.3, "rev-vdW-DF2": -14.3, "RPBE": -35.9, "ωB97M-V on a cluster": -20.1}, "spread_in_decades": 8.2}, {"celsius": 250, "log10_per_second": {"r²SCAN+rVV10": -7.1, "HSE06-D3(BJ)": -11.8, "rev-vdW-DF2": -8.4, "RPBE": -20.7, "ωB97M-V on a cluster": -11.6}, "spread_in_decades": 4.7}, {"celsius": 600, "log10_per_second": {"r²SCAN+rVV10": -4.3, "HSE06-D3(BJ)": -7.1, "rev-vdW-DF2": -5.0, "RPBE": -12.4, "ωB97M-V on a cluster": -7.0}, "spread_in_decades": 2.8}]}, {"of": "From the adsorbed complex over saddle 3. The molecule can desorb instead, so this doesn't rank gases by how readily they react.", "rates": [{"celsius": 25, "log10_per_second": {"r²SCAN+rVV10": -8.8, "HSE06-D3(BJ)": -13.9, "rev-vdW-DF2": -10.4, "RPBE": null, "ωB97M-V on a cluster": -13.4}, "spread_in_decades": 5.1}, {"celsius": 250, "log10_per_second": {"r²SCAN+rVV10": -0.6, "HSE06-D3(BJ)": -3.5, "rev-vdW-DF2": -1.5, "RPBE": null, "ωB97M-V on a cluster": -3.2}, "spread_in_decades": 2.9}, {"celsius": 600, "log10_per_second": {"r²SCAN+rVV10": 3.8, "HSE06-D3(BJ)": 2.0, "rev-vdW-DF2": 3.2, "RPBE": null, "ωB97M-V on a cluster": 2.2}, "spread_in_decades": 1.8}]}, {"of": "Backwards from the path's end over saddle 3. The molecule can desorb instead, so this doesn't rank gases by how readily they react.", "rates": [{"celsius": 25, "log10_per_second": {"r²SCAN+rVV10": -2.9, "HSE06-D3(BJ)": -8.5, "rev-vdW-DF2": -5.0, "RPBE": null, "ωB97M-V on a cluster": -8.4}, "spread_in_decades": 5.6}, {"celsius": 250, "log10_per_second": {"r²SCAN+rVV10": 2.6, "HSE06-D3(BJ)": -0.6, "rev-vdW-DF2": 1.4, "RPBE": null, "ωB97M-V on a cluster": -0.5}, "spread_in_decades": 3.2}, {"celsius": 600, "log10_per_second": {"r²SCAN+rVV10": 5.5, "HSE06-D3(BJ)": 3.6, "rev-vdW-DF2": 4.8, "RPBE": null, "ωB97M-V on a cluster": 3.6}, "spread_in_decades": 1.9}]}]}, "notes": ["Where two minima follow each other on the path, the saddle between them wasn't located. They can differ in conformation or in bonding."], "states": {"about": "All of these are r²SCAN+rVV10's, unless a key names another method. An atom's number is its place in the cell, and a bonded neighbour is any atom within about 1.3 times the sum of the covalent radii, which at a saddle can be a mere contact. Energies count from the surface before the step, with any arriving gas far away. An imaginary wavenumber is from DFT's curvature along a direction that the optimiser's model gave, so its size is roughly a lower limit. A slab's gap and edges are those of the whole thin slab at its k-points, surface states and underside included, so they aren't the material's own. Where a molecule has no bound empty level, its LUMO is a state of its box. The dipole is the whole cell's, and is positive where its positive end is on top. Bader's charges are from VASP's smooth valence density, in basins that critic2 found, and in tests lay up to 0.23 e from those of our DFT code (about 6% of Si's, and 10% of H's). ", "in_order": [{"state": "the surface before the step", "is": "a minimum", "lengths_Å": {"Si85–O78": 1.58}, "bonded_neighbours_Å": {"O78": "Si85 1.58, Si66 1.62", "Si85": "F145 1.57, F146 1.58, F144 1.60, O78 1.58"}, "bader_charges_e": {"O78": -1.63, "Si85": 3.28}, "gap_eV": {"r²SCAN+rVV10": 6.26, "HSE06-D3(BJ)": 7.45}, "band_edges_from_the_vacuum_eV": {"r²SCAN+rVV10": {"highest_filled": -8.18, "lowest_empty": -1.93}, "HSE06-D3(BJ)": {"highest_filled": -9.12, "lowest_empty": -1.67}}, "dipole_e_Å": -0.07, "angles_deg": {"Si85–O78–Si66": 161}}, {"state": "the arriving gas", "is": "a molecule of ClF₃", "lengths_Å": {"F149–Cl148": 1.72}, "bonded_neighbours_Å": {"Cl148": "F150 1.61, F149 1.72, F151 1.72", "F149": "Cl148 1.72"}, "bader_charges_e": {"Cl148": 1.3, "F149": -0.47}, "homo_lumo_gap_eV": {"r²SCAN+rVV10": 3.45, "HSE06-D3(BJ)": 5.15}}, {"state": "the adsorbed complex", "is": "a minimum off the path, the lowest that was found with the gas whole, which may lie at another site", "energy_eV": -0.51, "lengths_Å": {"F149–Cl148": 1.72, "F151–H127": 1.77, "Cl148–O134": 2.46}, "bonded_neighbours_Å": {"H127": "O121 0.98", "O134": "H140 0.99, Si88 1.64", "Cl148": "F150 1.62, F149 1.72, F151 1.80", "F149": "Cl148 1.72", "F151": "Cl148 1.80"}, "bader_charges_e": {"H127": 0.72, "O134": -1.47, "Cl148": 1.28, "F149": -0.46, "F151": -0.53, "sum over the atoms from the gas": -0.08}, "gap_eV": {"r²SCAN+rVV10": 3.48, "HSE06-D3(BJ)": 4.95}, "dipole_e_Å": -0.14}, {"state": "the path's start", "is": "a minimum", "energy_eV": -0.27, "lengths_Å": {"Si85–F149": 2.73, "O78–Cl148": 4.24, "F149–Cl148": 1.78, "Si85–O78": 1.58}}, {"state": "intermediate 1", "is": "a minimum", "energy_eV": -0.21, "lengths_Å": {"Si85–F149": 1.93, "O78–Cl148": 4.15, "F149–Cl148": 1.98, "Si85–O78": 1.61}}, {"state": "saddle 1", "is": "a saddle", "energy_eV": 0.05, "lengths_Å": {"Si85–F149": 1.71, "O78–Cl148": 4.19, "F149–Cl148": 2.22, "Si85–O78": 1.61}, "angles_deg": {"Cl148–F149–Si85": 134, "O78–Si85–F149": 104, "F149–Cl148–O78": 33, "Si85–O78–Cl148": 59}, "bonded_neighbours_Å": {"O78": "Si85 1.61, Si66 1.62", "Si85": "O78 1.61, F144 1.63, F145 1.66, F146 1.69, F149 1.71", "Cl148": "F151 1.62, F150 1.63", "F149": "Si85 1.71"}, "bader_charges_e": {"O78": -1.62, "Si85": 3.31, "Cl148": 1.35, "F149": -0.78}, "gap_eV": {"r²SCAN+rVV10": 2.56, "HSE06-D3(BJ)": 3.97}, "dipole_e_Å": 0.23}, {"state": "intermediate 2", "is": "a minimum", "energy_eV": -0.04, "lengths_Å": {"Si85–F149": 1.64, "O78–Cl148": 4.04, "F149–Cl148": 2.41, "Si85–O78": 1.63}}, {"state": "saddle 2", "is": "a saddle", "energy_eV": 0.08, "lengths_Å": {"Si85–F149": 1.64, "O78–Cl148": 3.46, "F149–Cl148": 2.96, "Si85–O78": 1.67}, "angles_deg": {"Cl148–F149–Si85": 95, "O78–Si85–F149": 98, "F149–Cl148–O78": 45, "Si85–O78–Cl148": 78}, "bonded_neighbours_Å": {"O78": "Si66 1.59, Si85 1.67", "Si85": "F149 1.64, F145 1.64, F144 1.65, F146 1.72, O78 1.67", "Cl148": "F151 1.60, F150 1.62, O132 2.07", "F149": "Si85 1.64"}, "bader_charges_e": {"O78": -1.62, "Si85": 3.3, "Cl148": 1.36, "F149": -0.84}, "gap_eV": {"r²SCAN+rVV10": 2.19, "HSE06-D3(BJ)": 3.64}, "dipole_e_Å": 0.11, "other_bonds_since_the_reactants": "O132–Cl148 formed"}, {"state": "intermediate 3", "is": "a minimum", "energy_eV": 0.04, "lengths_Å": {"Si85–F149": 1.66, "O78–Cl148": 3.58, "F149–Cl148": 3.38, "Si85–O78": 1.69}, "other_bonds_since_the_reactants": "O77–Si85 formed"}, {"state": "intermediate 4", "is": "a minimum", "energy_eV": 0.19, "lengths_Å": {"Si85–F149": 1.64, "O78–Cl148": 2.34, "F149–Cl148": 2.97, "Si85–O78": 1.8}, "other_bonds_since_the_reactants": "O77–Si85 formed"}, {"state": "saddle 3", "is": "a saddle", "energy_eV": 0.63, "lengths_Å": {"Si85–F149": 1.58, "O78–Cl148": 1.98, "F149–Cl148": 2.97, "Si85–O78": 2.41}, "angles_deg": {"Cl148–F149–Si85": 85, "O78–Si85–F149": 82, "F149–Cl148–O78": 62, "Si85–O78–Cl148": 94}, "bonded_neighbours_Å": {"O78": "Si66 1.66, Cl148 1.98", "Si85": "F145 1.57, F146 1.57, F149 1.58, F144 1.60", "Cl148": "F150 1.63, F151 1.71, O78 1.98", "F149": "Si85 1.58"}, "bader_charges_e": {"O78": -1.26, "Si85": 3.29, "Cl148": 1.2, "F149": -0.83}, "gap_eV": {"r²SCAN+rVV10": 3.48, "HSE06-D3(BJ)": 4.93}, "dipole_e_Å": -0.15}, {"state": "intermediate 5", "is": "a minimum", "energy_eV": -0.1, "lengths_Å": {"Si85–F149": 1.56, "O78–Cl148": 1.73, "F149–Cl148": 4.49, "Si85–O78": 5.11}}, {"state": "the path's end", "is": "a minimum", "energy_eV": -0.13, "lengths_Å": {"Si85–F149": 1.56, "O78–Cl148": 1.73, "F149–Cl148": 4.08, "Si85–O78": 5.63}, "bonded_neighbours_Å": {"O78": "Si66 1.66, Cl148 1.73", "Si85": "F146 1.56, F149 1.56, F144 1.56, F145 1.57", "Cl148": "F150 1.64, F151 1.84, O78 1.73", "F149": "Si85 1.56"}, "bader_charges_e": {"O78": -1.14, "Si85": 3.29, "Cl148": 1.2, "F149": -0.82}, "gap_eV": {"r²SCAN+rVV10": 2.87, "HSE06-D3(BJ)": 4.43}, "dipole_e_Å": -0.25}, {"state": "the surface after the step", "is": "a minimum", "lengths_Å": {"O78–Cl148": 1.78}, "bonded_neighbours_Å": {"O78": "Si66 1.66, Cl148 1.78", "Cl148": "F150 1.63, F151 1.79, O78 1.78"}, "bader_charges_e": {"O78": -1.17, "Cl148": 1.2}, "gap_eV": {"r²SCAN+rVV10": 3.13, "HSE06-D3(BJ)": 4.69}, "band_edges_from_the_vacuum_eV": {"r²SCAN+rVV10": {"highest_filled": -8.27, "lowest_empty": -5.14}, "HSE06-D3(BJ)": {"highest_filled": -9.27, "lowest_empty": -4.57}}, "dipole_e_Å": -0.22}, {"state": "the leaving gas", "is": "a molecule of SiF₄", "lengths_Å": {"Si85–F149": 1.56}, "bonded_neighbours_Å": {"Si85": "F146 1.56, F145 1.56, F144 1.56, F149 1.56", "F149": "Si85 1.56"}, "bader_charges_e": {"Si85": 3.3, "F149": -0.82}, "homo_lumo_gap_eV": {"r²SCAN+rVV10": 10.5, "HSE06-D3(BJ)": 11.51}}]}, "structures": {"about": "Positions in Å of the reacting groups and the atoms that hold them, with the vacuum along +z. The minima and saddles are r²SCAN+rVV10's. The slab is periodic in its plane, so two bonded atoms may be printed a cell apart.", "the path's start": "Si66 4.16 0.94 12.57; O78 3.81 -0.15 13.72; Si85 3.04 -0.94 14.85; O132 1.82 2.63 14.93; F144 2.63 -2.40 14.37; F145 4.00 -1.37 16.04; F146 1.82 -0.23 15.53; Cl148 3.25 2.53 16.96; F149 4.13 1.17 16.21; F150 4.28 2.43 18.20; F151 2.44 3.83 17.74", "saddle 1": "Si66 4.14 0.87 12.62; O78 3.80 -0.17 13.82; Si85 3.13 -0.59 15.23; O132 1.83 2.80 15.10; F144 2.21 -1.93 15.08; F145 4.24 -1.57 15.96; F146 1.69 0.29 15.25; Cl148 3.06 2.66 16.82; F149 3.69 0.59 16.32; F150 4.00 2.53 18.15; F151 2.65 4.19 17.14", "saddle 2": "Si66 4.16 0.98 12.57; O78 3.67 0.18 13.86; Si85 2.93 -0.87 14.93; O132 1.77 2.77 15.08; F144 1.87 -1.94 15.60; F145 3.74 -2.16 14.31; F146 1.81 0.36 15.37; Cl148 3.07 2.22 16.60; F149 3.89 -0.60 16.22; F150 4.09 1.85 17.80; F151 3.17 3.78 16.88", "saddle 3": "Si66 4.22 1.04 12.71; O78 3.75 0.36 14.15; Si85 2.57 -1.39 15.32; O132 1.71 2.64 14.88; F144 1.73 -2.55 16.04; F145 3.11 -2.18 14.07; F146 1.56 -0.20 15.50; Cl148 3.62 1.64 15.66; F149 3.79 -1.25 16.31; F150 4.97 0.98 16.30; F151 3.49 2.66 17.03", "the path's end": "Si66 4.24 1.05 12.48; O78 4.03 0.01 13.75; Si85 0.54 -1.75 17.80; O132 1.94 2.68 15.00; F144 -0.24 -2.92 18.49; F145 0.77 -2.18 16.30; F146 -0.32 -0.46 17.90; Cl148 3.00 0.35 15.09; F149 1.92 -1.59 18.51; F150 3.32 -1.17 15.60; F151 1.91 0.47 16.56"}, "notes_on_the_results": {"doubts": ["Another proposed path, which might be lower, came to nothing in DFT. A self-consistent calculation didn't converge."]}, "run_times": ["search for the lowest product with the learned potential PET-MAD and D3(BJ), 2 runs (147 to 151 atoms): 565 to 991 s each on 16 vCPUs (AMD EPYC, Intel Xeon).", "relaxations with the learned potential PET-MAD and D3(BJ) (147 atoms): 961 s on 8 vCPUs (AMD EPYC).", "search for the step's paths with the learned potential PET-MAD and D3(BJ) (151 atoms): 15,681 s on 16 vCPUs (AMD EPYC).", "starts for a second search with the learned potential PET-MAD and D3(BJ) (151 atoms): 647 s on 8 vCPUs (AMD EPYC).", "searches for saddles and their ends with a learned potential, and not DFT (151 atoms): 311 s on one shared H100.", "single points on a second search's paths with the learned potential PET-MAD and D3(BJ) (151 atoms): 327 s on 4 vCPUs (AMD EPYC).", "first guesses at the step's saddles with the learned potential PET-MAD and D3(BJ) (151 atoms): 620 s on 16 vCPUs (AMD EPYC).", "relaxations with a learned potential, and not DFT (146 atoms): 57 s on one shared H100.", "checks of the proposed structures with the learned potential PET-MAD and D3(BJ) (151 atoms): 53 s on 8 vCPUs (Intel Xeon).", "single points of a molecule or a capped cluster in HSE06-D3(BJ), ωB97M-V, r²SCAN+rVV10, in a triple-zeta basis, in PySCF, 4 runs (4 to 15 atoms): 24 to 98 s each on 8 vCPUs (AMD EPYC, Intel Xeon).", "single points of a molecule or a capped cluster in HSE06-D3(BJ), ωB97M-V, r²SCAN+rVV10, in a triple-zeta basis, in PySCF, 5 runs (19 atoms): 128 to 178 s each on 16 vCPUs (AMD EPYC, Intel Xeon)."]}